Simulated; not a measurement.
{"formula": "CePu2O4", "space_group": "Fd-3m", "property": "magnetic ground state among collinear orders", "method": {"name": "r²SCAN+U (U = 1 eV on Ce and 1 eV on Pu)", "program": "dft", "known_error": "Our tests don't give its error for the magnetic order of a compound of Np or Pu, and it can choose the wrong order, or give one to a crystal that really has none."}, "notes": ["The moments are spins alone, and a site's is that within a sphere whose radius is about 0.4 of its atom's shortest bond.", "The values with spin–orbit coupling rest on a further run, with no atom moved and the spins started along c. All the others leave it out. A small change in Ce's spin doesn't show that the coupling matters little.", "The polarisation is averaged over about 0.1 eV.", "The moments on plutonium are the spins alone, without the orbital moment, which opposes the spin and is usually as large or larger. The real moments on plutonium, and their order, may be quite different, or they may vanish. With five 5f electrons plutonium's real moment is about 1 μB at most, and with six it is zero, so a larger spin here doesn't mean a larger real moment."], "caution": "Some of these results are doubtful; see the notes after them.", "structure": {"origin_choice": 2, "cell": {"a": 10.03}, "sites": [["Ce", "8a", 0.125, 0.125, 0.125], ["Pu", "16d", 0.5, 0.5, 0.5], ["O", "32e", 0.2609, 0.2609, 0.2609]], "relaxed_in": "r²SCAN+U (U = 1 eV on Ce and 1 eV on Pu)", "starting_structure": "a calculated one from the Open Quantum Materials Database"}, "values": {"magnetic_order": "ferromagnetic", "kind_of_order_is_decided_in_this_method": true, "net_moment_μB_per_formula_unit": 11.95, "magnetisation_T": 1.1, "site_moments_μB": {"Ce": 1.12, "Pu": [4.57, 4.51], "O": -0.04}, "spin_polarisation_at_fermi_level_percent": 92, "with_spin_orbit": {"sizes_of_spin_moments_μB": {"Ce": 1.11, "Pu": 4.34}, "net_spin_moment_μB_per_formula_unit": 11.67}, "without_it_on_the_same_k_points": {"sizes_of_spin_moments_μB": {"Ce": 1.12, "Pu": 4.52}, "net_spin_moment_μB_per_formula_unit": 11.98}, "list_of_orders": [{"order": "parallel spins", "energy_meV_per_magnetic_atom": 0}, {"order": "spins opposed in half of the Pu–Pu pairs at 3.55 Å and 1/4 of the Ce–Pu pairs at 4.16 Å", "energy_meV_per_magnetic_atom": 26}, {"order": "Ce opposed to Pu (spins opposed in none of the Pu–Pu pairs at 3.55 Å and all of the Ce–Pu pairs at 4.16 Å)", "energy_meV_per_magnetic_atom": 31}]}, "ground_state": {"method": "r²SCAN+U", "program": "dft", "energy_above_hull_meV_per_atom": 145}, "notes_on_the_results": {"notes": ["By their coarse meshes of k-points, the list's energies can be several meV off.", "The lowest calculated mixture of competing phases rests on the fitted energy of Pu, with which that metal's compounds can be off by 1 eV for each of its atoms. Alloys and other metal-rich compounds of Pu are left out in r²SCAN+U, and one of them might lower the mixture.", "This is the lowest state found from 15 collinear starts. The list's distances and energies, per Ce or Pu atom, are from rougher runs with fewer k-points, on the structure relaxed from parallel spins. With the two compared states relaxed and with the full k-points, the best other state lies 23 meV per Ce or Pu atom higher. The list leaves out further states, from +41 up.", "An order of the f orbitals strains the crystal by up to 0.3% and shifts atoms by up to 0.04 Å, which is averaged out in the structure that is given. Before that averaging, 3/4 of Pu has 6 O (4 at 2.39 and 2 at 2.42 Å) and 1/4 has 6 O (4 at 2.41 and 2 at 2.44 Å); Ce has 4 O (1 at 2.33, 1 at 2.36 and 2 at 2.38 Å).", "The electrons with a U may settle in several states, and this is the lowest that a search found in this cell. The orbitals with a U have less symmetry than the starting structure, and the atoms were free to follow. The moment on Ce is the spin alone, without the orbital moment, which opposes the spin and is usually larger.", "The crystal comes out as a metal with its U, which suits insulators: a U favours moments, and an order of charges or orbitals that would open a gap can be missed."]}}